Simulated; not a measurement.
{"formula": "Ca3Sn2S7", "space_group": "P6_3", "property": "phonon spectrum", "method": {"name": "harmonic phonons by finite displacements in r²SCAN+rVV10", "program": "The DFT code for the forces and phonopy 4.13 for the interpolation, with our own scripts for the force constants and sums", "known_error": "In our tests of r²SCAN on insulators without moments, the highest optical frequency at Γ, without any longitudinal shift, was typically 1.3% from the measured one (91 crystals) and the entropy at 298 K 1.2% (62), with nine in ten within about 6 and 4%, but one soft polar mode was 30% too low."}, "notes": ["The force constants are from frozen waves at 4 distinct wavevectors, on a superlattice that is at least 12 Å across.", "The LO–TO splitting is from Born charges and ε∞ found by perturbation theory with r²SCAN.", "The optical frequencies at Γ are without the shift of the longitudinal modes.", "The sums over the modes are given whether or not the crystal survives to each temperature, and leave out anharmonicity and thermal expansion.", "An instability between the calculated wavevectors could be missed, as could a weak one to a uniform strain.", "The Debye temperature is that of a Debye spectrum with the same mean frequency, and can lie far from the usual one, which rests on the sound waves.", "The dispersion's lines are in the reciprocal axes of the conventional cell, and run from Γ up to the wave that doubles the primitive cell. A point with * is interpolated, which is least sure for the lowest branches, and can make a real mode imaginary. At ζ = 0 the longitudinal modes have their shift for that direction.", "The values leave out spin–orbit coupling.", "The remaining notes are on the crystal's structure and ground state.", "The gap in r²SCAN+rVV10 is typically 20 to 30% too narrow, by our tests."], "values": {"has_imaginary_modes": false, "highest_frequency_cm-1": 397, "optical_frequencies_at_gamma_cm-1": [36, 66, 66, 68, 68, 73, 83, 83, 87, 93, 107, 107, 115, 115, 123, 123, 130, 130, 138, 148, 160, 163, 163, 164, 164, 177, 177, 177, 179, 179, 186, 189, 196, 196, 205, 205, 216, 221, 224, 224, 228, 228, 231, 233, 239, 239, 242, 242, 253, 254, 257, 257, 257, 257, 287, 287, 297, 298, 298, 325, 331, 346, 346, 353, 353, 353, 357, 380, 383], "highest_longitudinal_frequency_at_gamma_cm-1": 397, "frequencies_at_zone_boundary_cm-1": {"M": [27, 36, 42, 51, 52, 60, 67, 68, 77, 81, 82, 85, 85, 93, 104, 110, 112, 121, 125, 130, 130, 139, 148, 153, 160, 166, 168, 171, 174, 179, 180, 185, 190, 192, 194, 195, 197, 202, 204, 211, 216, 220, 222, 227, 230, 230, 238, 239, 243, 246, 251, 252, 254, 256, 258, 265, 266, 286, 293, 295, 299, 311, 325, 330, 346, 351, 354, 355, 364, 366, 381, 382], "L": [53, 53, 55, 55, 62, 62, 72, 72, 80, 80, 93, 93, 96, 96, 102, 102, 120, 120, 131, 131, 138, 138, 150, 150, 159, 159, 162, 162, 170, 170, 177, 177, 184, 184, 197, 197, 202, 202, 208, 208, 217, 217, 223, 223, 228, 228, 241, 241, 244, 244, 249, 249, 256, 256, 276, 276, 287, 287, 291, 291, 296, 296, 322, 322, 348, 348, 350, 350, 357, 357, 388, 388], "A": [55, 55, 59, 59, 64, 64, 65, 65, 82, 82, 95, 95, 96, 96, 104, 104, 124, 124, 125, 125, 130, 130, 152, 152, 155, 155, 165, 165, 165, 165, 177, 177, 193, 193, 196, 196, 203, 203, 206, 206, 218, 218, 226, 226, 227, 227, 239, 239, 245, 245, 246, 246, 257, 257, 272, 272, 285, 285, 289, 289, 307, 307, 323, 323, 346, 346, 349, 349, 356, 356, 391, 391]}, "dispersion_cm-1": {"(ζ, 0, 0)": {"ζ = 0": [0, 0, 0, 36, 66, 66, 68, 68, 73, 83, 83, 87, 93, 107, 107, 115, 115, 123, 124, 130, 130, 138, 148, 160, 163, 164, 164, 164, 177, 177, 178, 179, 179, 185, 189, 196, 196, 205, 205, 216, 221, 224, 224, 228, 231, 233, 239, 239, 241, 242, 253, 253, 254, 257, 257, 257, 275, 287, 287, 297, 298, 314, 325, 331, 346, 353, 353, 353, 357, 373, 380, 382], "ζ = 1/4*": [20, 21, 38, 41, 54, 58, 69, 72, 74, 82, 83, 88, 89, 99, 106, 113, 115, 120, 123, 130, 135, 142, 147, 152, 158, 163, 168, 169, 176, 178, 179, 182, 185, 189, 192, 194, 195, 204, 205, 215, 216, 221, 226, 227, 231, 232, 237, 240, 242, 244, 251, 253, 255, 256, 258, 259, 272, 286, 289, 297, 299, 313, 325, 331, 346, 352, 353, 354, 360, 370, 381, 382], "ζ = 1/2": [27, 36, 42, 51, 52, 60, 67, 68, 77, 81, 82, 85, 85, 93, 104, 110, 112, 121, 125, 130, 130, 139, 148, 153, 160, 166, 168, 171, 174, 179, 180, 185, 190, 192, 194, 195, 197, 202, 204, 211, 216, 220, 222, 227, 230, 230, 238, 239, 243, 246, 251, 252, 254, 256, 258, 265, 266, 286, 293, 295, 299, 311, 325, 330, 346, 351, 354, 355, 364, 366, 381, 382]}, "(ζ, ζ, 0)": {"ζ = 0": [0, 0, 0, 36, 66, 66, 68, 68, 73, 83, 83, 87, 93, 107, 107, 115, 115, 123, 124, 130, 130, 138, 148, 160, 163, 164, 164, 164, 177, 177, 178, 179, 179, 185, 189, 196, 196, 205, 205, 216, 221, 224, 224, 228, 231, 233, 239, 239, 241, 242, 253, 253, 254, 257, 257, 257, 275, 287, 287, 297, 298, 314, 325, 331, 346, 353, 353, 353, 357, 373, 380, 382], "ζ = 1/3*": [27, 41, 41, 43, 59, 59, 71, 73, 73, 82, 82, 85, 87, 87, 104, 110, 113, 113, 129, 129, 132, 138, 150, 150, 154, 169, 169, 172, 177, 177, 184, 184, 190, 192, 192, 195, 200, 200, 207, 214, 216, 216, 226, 227, 227, 228, 234, 243, 243, 245, 252, 252, 255, 255, 262, 262, 265, 289, 289, 295, 306, 306, 325, 330, 346, 351, 351, 360, 364, 364, 382, 382], "ζ = 1/2": [27, 36, 42, 51, 52, 60, 67, 68, 77, 81, 82, 85, 85, 93, 104, 110, 112, 121, 125, 130, 130, 139, 148, 153, 160, 166, 168, 171, 174, 179, 180, 185, 190, 192, 194, 195, 197, 202, 204, 211, 216, 220, 222, 227, 230, 230, 238, 239, 243, 246, 251, 252, 254, 256, 258, 265, 266, 286, 293, 295, 299, 311, 325, 330, 346, 351, 354, 355, 364, 366, 381, 382]}, "(0, 0, ζ)": {"ζ = 0": [0, 0, 0, 36, 66, 66, 68, 68, 73, 83, 83, 89, 93, 107, 107, 115, 115, 123, 123, 130, 130, 140, 148, 161, 163, 163, 164, 164, 177, 177, 177, 179, 179, 186, 189, 196, 196, 205, 205, 216, 221, 224, 224, 228, 228, 233, 239, 239, 242, 242, 246, 253, 257, 257, 257, 257, 287, 287, 297, 298, 298, 314, 325, 331, 346, 346, 353, 353, 356, 357, 382, 397], "ζ = 1/4*": [32, 34, 62, 65, 66, 67, 67, 76, 77, 78, 81, 89, 92, 95, 97, 109, 110, 126, 126, 128, 131, 141, 144, 152, 153, 164, 166, 167, 167, 174, 177, 185, 189, 190, 193, 201, 201, 202, 204, 212, 219, 220, 221, 222, 228, 233, 239, 240, 241, 246, 247, 252, 255, 258, 260, 272, 278, 291, 293, 296, 299, 313, 324, 327, 345, 347, 350, 352, 356, 356, 386, 395], "ζ = 1/2": [55, 55, 59, 59, 64, 64, 65, 65, 82, 82, 95, 95, 96, 96, 104, 104, 124, 124, 125, 125, 130, 130, 152, 152, 155, 155, 165, 165, 165, 165, 177, 177, 193, 193, 196, 196, 203, 203, 206, 206, 218, 218, 226, 226, 227, 227, 239, 239, 245, 245, 246, 246, 257, 257, 272, 272, 285, 285, 289, 289, 307, 307, 323, 323, 346, 346, 349, 349, 356, 356, 391, 391]}}, "density_of_states": {"bin_width_cm-1": 20, "percent_of_modes": [0, 1, 5, 6, 7, 5, 5, 6, 8, 7, 8, 7, 10, 3, 6, 1, 3, 8, 1, 3]}, "mean_frequency_cm-1": 199, "mean_frequency_by_element_cm-1": {"Ca": 174, "Sn": 143, "S": 226}, "debye_temperature_of_the_mean_frequency_K": 382, "widest_gap_cm-1": 14, "branch_groups": [{"branches": 62, "range_cm-1": [0, 314], "kinetic_energy_percent": {"S": 54, "Ca": 29, "Sn": 17}}, {"branches": 2, "range_cm-1": [322, 331], "kinetic_energy_percent": {"S": 92}}, {"branches": 6, "range_cm-1": [345, 373], "kinetic_energy_percent": {"S": 84, "Sn": 13}}, {"branches": 2, "range_cm-1": [380, 397], "kinetic_energy_percent": {"S": 79, "Sn": 20}}], "zero_point_energy_meV_per_atom": 37.0, "vibrational_free_energy_meV_per_atom": {"50 K": 37, "100 K": 33, "200 K": 16, "298 K": -10, "600 K": -135, "1000 K": -359}, "vibrational_entropy_J_per_K_mol_atoms": {"50 K": 3.2, "100 K": 9.8, "200 K": 21.9, "298 K": 30.6, "600 K": 47.2, "1000 K": 59.8}, "isochoric_heat_capacity_J_per_K_mol_atoms": {"50 K": 5.9, "100 K": 13.6, "200 K": 20.6, "298 K": 22.8, "600 K": 24.4, "1000 K": 24.7}, "isochoric_specific_heat_at_298_K_J_per_g_K": 0.47, "mean_on_site_force_constant_N_per_m": {"Ca": 82, "Sn": 216, "S": 112}, "rms_displacement_along_one_axis_at_298_K_Å": {"Ca": 0.114, "Sn": 0.104, "S": 0.112}, "rms_displacement_along_one_axis_at_0_K_Å": {"Ca": 0.055, "Sn": 0.04, "S": 0.055}, "rms_displacement_by_axis_at_298_K_Å": {"Ca": {"c": 0.112, "perpendicular to c": 0.115}, "Sn": {"c": 0.087, "perpendicular to c": 0.112}, "S": {"c": 0.106, "perpendicular to c": 0.115}}}, "structure": {"cell": {"a": 10.52, "c": 6.448}, "sites": [["Ca", "6c", 0.1237, 0.4113, 0], ["Sn", "2a", 0, 0, 0.0167], ["Sn", "2b", "1/3", "2/3", 0.5844], ["S", "2b", "1/3", "2/3", 0.2179], ["S", "6c", 0.057, 0.8449, 0.2652], ["S", "6c", 0.1099, 0.6243, 0.7484]], "relaxed_in": "r²SCAN+rVV10", "starting_structure": "a calculated one from the Open Quantum Materials Database"}, "ground_state": {"method": "r²SCAN+rVV10", "program": "dft", "energy_above_hull_meV_per_atom": 58, "magnetic_order": "none"}, "notes_on_the_results": {"notes": ["The zone's boundary is listed only where a wave doubles the cell. The softest mode there has 54% of its kinetic energy on Sn and 43% on S, and moves the atoms mostly along c."]}, "run_times": {"this_property": ["r²SCAN+rVV10 single point, 109 runs: from 16 s (24 atoms, 72 k-points) to 1.9 min (48 atoms, 36 k-points) on 16 vCPUs, summing to 1.8 h.", "r²SCAN DFPT permittivity and Born charges with their ground state (24 atoms, 45 k-points, further k-points of its own for the field's response): 62 s on 16 vCPUs (Intel Xeon).", "phonopy, phonon spectrum and thermal properties from given force constants (24 atoms): 4 s on 4 vCPUs (AMD EPYC).", "phonopy, phonon density of states from given force constants (24 atoms): 2 s on 4 vCPUs (AMD EPYC).", "phonopy, phonon dispersion from given force constants (24 atoms): 1 s on 4 vCPUs (AMD EPYC).", "Together these used 30 vCPU-hours."]}}